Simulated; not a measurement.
{"fragment": "AlHF", "formula": "AlHF", "face": "W(110)", "about": "Part of a network of reactions for the thermal atomic layer deposition of W on itself. The slab was cut from the crystal at rev-vdW-DF2's lattice (a = 3.172 Å), and is 6.7 Å thick, with its lowest 50% of atoms held. In rev-vdW-DF2's tests of this slab with Cl, CO and an adatom, a finer k-mesh than the energies' moved an energy of adsorption by up to 0.04 eV (2.1%), a wider cell (where the site was the same) by 0.010 eV (0.5%), and more held layers by 0.02 eV (0.8%), where the percentages are of those energies' mean size.", "method": "Plane-wave PAW DFT. rev-vdW-DF2 made the structures and vibrations, from starts that learned potentials proposed, and r²SCAN+rVV10, optB88-vdW and RPBE are single points on those structures. optB88-vdW is close kin to rev-vdW-DF2, so their agreement shows little, and RPBE has no dispersion, so it binds large fragments too weakly. A star marks what is adsorbed. Each fragment is alone in its cell on a clean face, where a film that grows is crowded and rough. Energies are electronic, with no zero-point energy unless they say so. The slab is W64, with its lowest 32 atoms held, in a cell of 1.14 nm² by 22.5 Å, with a dipole correction. Its k-mesh is 3×3 for structures and 3×3 for energies, which are extrapolated from a Gaussian smearing of 0.2 eV. Each energy had a search for lower electronic states. rev-vdW-DF2's also tested for a magnet, and the other methods have spin only where it found one. Free molecules and solids were relaxed in rev-vdW-DF2 too, in cells and meshes of their own, and each method has one cutoff for them and the slab. Atoms count as bonded within 1.22 times the sum of their covalent radii plus 0.1 Å, and hollows of different stacking aren't told apart. Wavenumbers are with the slab held still, so by the reduced mass the stretch of a bond to one of its atoms is too low, by up to about half where that atom is much the lighter.", "search": "The learned potential PET-MAD relaxed 40 starts, which were made by docking it at random sites. It then tried 16 changes to the lowest. Another learned potential relaxed 96 more starts. DFT relaxed 2 of the proposed structures.", "known_errors": ["Against 9 binding energies of H, O and small molecules on Ru, Rh and Ir, derived from measurements, the mean absolute error was 0.33 eV (29% of the mean size) in rev-vdW-DF2, 0.49 (43%) in r²SCAN+rVV10, 0.33 (29%) in optB88-vdW and 0.29 (25%) in RPBE. In rev-vdW-DF2, all of them were too strong. RPBE's error is mostly that of NH₃ and two alkanes, which it binds too weakly or not at all. In rev-vdW-DF2, 7 differences between them of over 0.2 eV (0.61 on average) were 25% off, and 100% had the right sign. So rev-vdW-DF2 missed our pass mark (0.2 eV and 25%, with differences under 50% off and 85% right in sign). Trends between faces are barely tested. No measured case had a halogen, a precursor or a large ligand, or was on Mo or a compound.", "In all 26 whole reactions that were checked against tabulated enthalpies (of metal halides, carbonyls and RuO₄), all four methods put the way from the gaseous precursor to the film too far uphill, by a mean 1.6 to 1.9 eV a molecule (47% to 57% of the mean size). Their spread doesn't show this error, and how it's shared among the steps is unknown.", "A random 75 early fragments were searched again, about three times as hard and from another seed. In rev-vdW-DF2 that found a state over 0.1 eV lower (3% of a mean formation energy) in 6 of them, by at most 0.8 eV. The larger ones among them had had about 50 to 65 starts on PET-MAD, where later ones have 112."], "first_starts_that_became_something_else_on_PET-MAD": {"AlF* + H*": 23, "Al* + F* + H*": 1}, "formation_energy_eV": {"reaction": "Al(solid) + HF(g) → AlHF*", "rev-vdW-DF2": -3.16, "r²SCAN+rVV10": -3.44, "optB88-vdW": -3.28, "RPBE": -2.83, "range": "0.61 eV, 19% of their mean size (0.28 eV without RPBE)", "signs": "agree"}, "in_rev-vdW-DF2": {"bonded": "Al to 4 W; H to 1 W", "bonds_to_the_slab_Å": {"Al1–W(s)": [2.6, 2.65, 3.04, 3.06], "H3–W(s)": [1.82]}, "own_bonds_Å": {"Al1–F2": 1.66, "Al1–H3": 1.8}, "bader_charge_e": 0.15, "bader_charges_e": {"Al1": 1.61, "F2": -0.87, "H3": -0.59}, "work_function_eV": {"clean": 5.02, "with_it": 5.49}, "d_band_centre_of_the_bonded_atoms_when_clean_eV": 0.0, "largest_move_of_a_slab_atom_Å": 0.08, "wavenumbers_cm-1": "42 99 121 206 238 303 819 1072 1575", "poses_and_their_eV_above_it_on_the_structures_mesh": [["Al to 4 W; H to 1 W", 0.0], ["Al to 3 W; H to 1 W", 0.15]], "structure_Å": "Al1 0.00 0.00 2.09; F2 -0.10 -0.14 3.75; H3 1.01 1.48 1.88; W(s) -0.95 -1.33 0.01; W(s) -1.85 1.28 0.03; W(s) 1.81 -1.30 0.03; W(s) 0.93 1.34 0.07"}, "run_times": ["a search for a fragment's poses with the learned potential PET-MAD (67 atoms): 121 s on 16 vCPUs (AMD EPYC).", "relaxations with a learned potential, and not DFT (67 atoms): 9 s on one shared H100.", "rev-vdW-DF2 relaxation of a slab, 3 runs (64 to 67 atoms): 78 to 108 s each on 16 vCPUs (AMD EPYC, Intel Xeon).", "rev-vdW-DF2 single point on a slab, with a search for lower electronic states, 3 runs (64 to 67 atoms): 35 to 572 s each on 16 vCPUs (AMD EPYC, Intel Xeon).", "r²SCAN+rVV10 single point on a slab, with a search for lower electronic states, 2 runs (64 to 67 atoms): 189 to 196 s each on 16 vCPUs (Intel Xeon).", "optB88-vdW single point on a slab, with a search for lower electronic states, 2 runs (64 to 67 atoms): 75 to 91 s each on 16 vCPUs (AMD EPYC, Intel Xeon).", "RPBE single point on a slab, with a search for lower electronic states, 2 runs (64 to 67 atoms): 36 to 184 s each on 16 vCPUs (AMD EPYC, Intel Xeon).", "rev-vdW-DF2 force constants of an adsorbate by finite differences in the DFT code (67 atoms): 373 s on 16 vCPUs (AMD EPYC)."]}